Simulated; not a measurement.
{"formula": "IrP2", "space_group": "P2_1/c", "property": "surface energy and band edges", "of": {"face": "(1 0 0)", "termination": "P, with Ir at 0.61 Å beneath it as cut"}, "method": {"name": "r²SCAN on a slab, with HSE06 for the band edges that are marked so", "program": "dft", "known_error": "In our tests on ten faces, ionisation energies were on average 0.4 eV off in HSE06 and 0.8 in r²SCAN, and up to 1.1 and 1.7 too low (MgO), and seven faces' affinities 0.3 and 0.4 eV off on average, and up to 0.9 and 1.2; the surface energy is untested."}, "notes": ["The band edges are the crystal's own, and leave out the face's states in the gap.", "The cut breaks 11.7 Ir–P (2.41 Å) bonds per nm², for the two new faces together.", "The slab is bare and stoichiometric. A learned potential (PET-OMat) chose its cut and starting positions, from which r²SCAN relaxed it, with its middle held. A reconstruction may have been missed.", "The values leave out spin–orbit coupling."], "structure": {"cell": {"a": 5.771, "b": 5.806, "c": 5.87, "beta": 111.32}, "sites": [["Ir", "4e", 0.2278, 0.0011, 0.2085], ["P", "4e", 0.1654, 0.1235, 0.8119], ["P", "4e", 0.3422, 0.6183, 0.1298]], "relaxed_in": "r²SCAN", "starting_structure": "a calculated one from the Materials Project", "slab": {"atoms": 36, "thickness_A": 16.1, "surface_cell": {"a": 5.81, "b": 5.87, "gamma": 90.0}}}, "values": {"surface_energy_J_per_m2": 1.39, "ionisation_energy_eV": 5.42, "electron_affinity_eV": 4.67, "ionisation_energy_hse06_eV": 5.6, "electron_affinity_hse06_eV": 4.43, "gap_at_face_eV": 0.34, "empty_surface_states_below_conduction_bottom_eV": 0.41, "tensile_surface_stress_averaged_over_directions_N_per_m": 0.8, "outer_atoms_move_out_from_slab_middle_A": {"P": -0.17}}, "ground_state": {"method": "r²SCAN", "program": "dft", "energy_above_hull_meV_per_atom": 0, "magnetic_order": "none"}, "notes_on_the_results": {"notes": ["The band edges in HSE06 rest on its gap for the crystal, of 1.17 eV. In our tests on eight semiconductors of Ru or Ir, HSE06's gaps were 0.3 eV wider than measured on average, and r²SCAN's were the nearer in six.", "The remaining notes are on the crystal's structure and ground state.", "At its size, the gap in r²SCAN is typically 20 to 40% too narrow, by our tests, and can be under half the real one."]}, "run_times": {"this_property": ["The learned potential PET-OMat, first guess at the structure, which DFT may not use (12 atoms): 9 s on 4 vCPUs (Intel Xeon).", "The learned potential PET-OMat, screening and relaxations of candidate slabs, 3 runs (at most 128 atoms): from 36 s (1 face) to 3.1 min (14 faces) on 16 vCPUs (Intel Xeon), summing to 4.3 min.", "r²SCAN relaxation in a fixed cell, 7 runs (cell with vacuum): from 14 s (24 atoms, 16 k-points, 7 steps) to 48 s (36 atoms, 49 k-points, 5 steps) on 16 vCPUs (AMD EPYC), summing to 3.3 min.", "r²SCAN single point, 6 runs: from 13 s (12 atoms, 175 k-points) to 46 s (24 atoms, 25 k-points, cell with vacuum) on 4 vCPUs (AMD EPYC), summing to 2.2 min.", "r²SCAN single point, 6 runs: from 12 s (24 atoms, 16 k-points, cell with vacuum) to 76 s (36 atoms, 100 k-points, cell with vacuum) on 16 vCPUs (AMD EPYC), summing to 3.2 min.", "r²SCAN single point with band energies, 2 runs (36 atoms, 25 k-points, cell with vacuum): 37 s (bands at 28 k-points) and 83 s (bands at 38 k-points) on 16 vCPUs (AMD EPYC).", "r²SCAN single point with band energies, 2 runs (12 atoms, bands at 1 k-point): 9 s (80 k-points) and 10 s (96 k-points) on 4 vCPUs (AMD EPYC).", "HSE06 single point with band energies (12 atoms, 80 k-points, bands at 5 k-points): 36 s on 16 vCPUs (AMD EPYC).", "HSE06 single point, 3 runs (24 atoms, cell with vacuum): from 3.3 min (9 k-points) to 13 min (16 k-points) on 16 vCPUs (AMD EPYC), summing to 19 min.", "Together these used 8.9 vCPU-hours.", "These runs were for 3 cuts of its faces together."]}}